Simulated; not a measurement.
{"formula": "In2TiTa2Se6", "space_group": "C2/m", "property": "optical response and colour of a metal", "method": {"name": "r²SCAN+rVV10", "program": "dft", "known_error": "In our tests on 21 metals, its reflectance near 633 nm missed the measured one by 4 percentage points in the median, but by 19 to 28 in copper, TiN and AuAl₂, and in an earlier test by 38 in VN."}, "notes": ["The spectrum is that of independent particles, without local fields or spin–orbit coupling. The free electrons' damping isn't calculated, but taken as 0.1 eV. The transitions between bands are smeared by 0.1 eV, and their lifetimes, which would smooth peaks and dips, are left out.", "A reflectance is a flat surface's at normal incidence, and the colour is that of its mirror reflection in daylight. They and ε are means over polarisations. The film is free-standing and has that mean ε, and the sunlight is AM1.5G. The sphere is far smaller than the wavelength, and a value for a range is a mean over photon energy. The dip is the lowest clear local minimum from 390 to 750 nm, and its place is only rough.", "The lowest plasmon is taken as the first energy at which ε₁ rises through zero with an ε₂ under 2, or under 5 if that zero is sharp. The strongest peak of energy loss can lie far higher. Over 8 eV ε₁ often grazes zero, so the plasmon can be many eV wide, and another zero could have counted. Its energy hasn't been tested against measurement."], "values": {"unscreened_plasma_energy_of_free_electrons_eV": 2.11, "least_unscreened_plasma_energy_over_polarisations_eV": 1.28, "polarisation_of_plasmon_and_onset": "in the direction in which the crystal conducts best", "lowest_plasmon_eV": 18.57, "interband_onset_eV": null, "reflectance_percent": {"450 nm": 31, "550 nm": 38, "633 nm": 42, "650 nm": 42}, "permittivity_at_633_nm": {"ε1": 4.0, "ε2": 11}, "dip_in_reflectance": {"wavelength_nm": 430, "reflectance_percent": 31}, "interband_ε2": {"0.5 eV": 27, "0.75 eV": 14, "1 eV": 11, "1.25 eV": 11, "1.5 eV": 11, "2 eV": 11, "3 eV": 7.3, "5 eV": 9.6}, "colour_CIELAB": {"L*": 68, "a*": 2, "b*": 9, "C*": 9}, "sunlight_absorbed_by_an_opaque_piece_percent": 60, "daylight_through_a_10_nm_film_percent": 46, "width_of_hyperbolic_range_eV": 0.07, "absorption_of_a_small_sphere_in_water_um2_per_um3": {"400 to 700 nm": 16, "700 to 1350 nm": 5.9}, "mean_interband_ε2_from_800_to_2500_nm": 13}, "structure": {"cell": {"a": 6.124, "b": 10.742, "c": 8.592, "beta": 104.16}, "sites": [["In", "4g", 0, 0.2741, 0], ["Ti", "2c", 0, 0, 0.5], ["Ta", "4h", 0, 0.3663, 0.5], ["Se", "4i", 0.3873, 0, 0.7139], ["Se", "8j", 0.1034, 0.1706, 0.3241]], "relaxed_in": "r²SCAN+rVV10", "starting_structure": "a calculated one from the Alexandria database"}, "ground_state": {"method": "r²SCAN+rVV10", "program": "dft", "energy_above_hull_meV_per_atom": 115, "magnetic_order": "none"}, "notes_on_the_results": {"notes": ["The free electrons' plasma energy is 2.11 eV (3.1 at 4° from a, 1.5 nearly perpendicular to the ab plane and 1.3 along b). The plasmon is given for light polarised in the direction in which the crystal conducts best. That polarisation's ε₁ first rises through zero at 2.64 eV, but with an ε₂ of 5.7 that is too damped to count as a plasmon. The lowest zero that is sharp, or has little loss, is the plasmon at 18.57 eV.", "Up to 8 eV, the mean ε₂ of the transitions between bands has a local peak of 10 at 3.9 eV. For light polarised in the direction in which the crystal conducts best, the ε₂ of the transitions between bands is already over 1 at 0.3 eV, the lowest energy that is looked at, so no onset is given. A clear window, in which it stays under 1 just above the plasmon, is looked for only where the plasmon lies under 5 eV.", "At 633 nm, by axis, ε is −4.5 + 14i along a, 7.7 + 9.7i along b and 8.8 + 9.0i perpendicular to the ab plane. Depending on the polarisation, the reflectance runs from 35 to 56%, a contrast of 21 points.", "The absorption of a small sphere of it in water has no strong, clear peak between 0.5 and 5 eV, but rises to 44 μm² per μm³ by 5 eV. The sphere's plasmon needs ε₁ near −3.5 and a small ε₂.", "From 0.55 eV to 0.62 eV the crystal is hyperbolic: ε₁ is negative for one polarisation and positive for another, and in both larger in size than ε₂. The loss matters least at 0.56 eV, where ε is −49 + 47i at 5° from a and 13 + 13i along b. Its lower end is set by the negative ε₁, and just beyond it ε is −53 + 53i at 4° from a. Its upper end is set by the positive ε₁, and just beyond it ε is 12 + 12i along b."]}, "run_times": {"this_property": ["r²SCAN+rVV10 single point with independent-particle optics (11 atoms, 245 k-points, 172 bands, k·p interpolation between the k-points): 66 s on 16 vCPUs (AMD EPYC)."]}}